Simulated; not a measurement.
{"subject": "Diffusion of one Mo adatom at an A step (with a square microfacet) of Ru(0001)", "series": ["Adatoms at an A step (with a square microfacet) of Ru(0001), in which the adatom changes", "Mo adatoms at an A step (with a square microfacet) of metals' close-packed faces, in which the substrate's metal changes"], "substrate": "The cell has Ru₁₀₈ and one adatom, in 8.07 × 19.12 Å at 90°, and is 24.5 Å high. It was cut from the hcp crystal (a = 2.691 Å in PBEsol, and r²SCAN+rVV10's c/a of 1.577), with close-packed rows along x, and its lowest 54 atoms are held. The slab is the vicinal (1 0 -1 8) face, whose straight steps have no kinks and lie only four or five rows apart. The clean slab was relaxed in each semilocal method, also from one random shake, which found nothing lower by over 0.02 eV. No other reconstruction was tried, whatever the real face does.", "method": {"PBEsol": "Plane-wave PAW in the DFT code, with a cutoff of 420 eV (the middle of a smooth one), 4 × 2 k-points shifted off Γ, Gaussian smearing of 0.15 eV extrapolated to zero, and a dipole correction. Spin is collinear, with a free moment. Each site and saddle is converged to 0.03 eV/Å on DFT's own forces, and each saddle's DFT curvature along its path is negative or nearly zero, unless a doubt says otherwise. Forces had an SCF tolerance of 1e-6 eV an atom, which is looser than the default. Each energy had the default, and the program's search for lower electronic states. In a magnetic slab that search keeps the order of the slab's moments.", "r²SCAN+rVV10": "Converged in the same way at its own lattice constant (+0.2%), with a cutoff of 450 eV. Its points began at PBEsol's, and it had no search of its own for other sites or paths.", "RPBE": "Converged in the same way at its own lattice constant (+1.6%), with a cutoff of 420 eV. Its points began at PBEsol's, and it had no search of its own for other sites or paths.", "search": "The learned potential PET-MAD-S v1.6.0 and then PET-OMAD-S v1.0.0, corrected to this case's 48 PBEsol points, proposed the structures. From 18 unlike places it found 7 sites and traced 4 paths between sites, and 2 exchanges with one surface atom, of which DFT followed the lowest if it came within about 0.6 eV of the hops. Every energy here is DFT's, but which sites a saddle joins, and the stability of each point in other directions, rest on that corrected potential.", "left_out": "The energies have no zero-point or thermal part, and no spin–orbit coupling. The cell is neutral, and the surface has no defects but those named."}, "known_errors": ["Against 5 measured barriers along steps, r²SCAN+rVV10's median error is 35% (0.27 eV), and against 10 measured Ehrlich–Schwoebel barriers it is 0.15 eV (120% of their mean size), with 0.68 eV the worst. PBEsol's are 39% and 136%, and RPBE's 30% and 98%. Always guessing the median measured value would err by 18% and 0.05 eV (44%), so both miss our marks. It was noticed afterwards that one measured descent probably counts from a trap at the step's brink. Counted so, r²SCAN+rVV10's median error falls to 0.10 eV (85%), which still misses. Real steps have kinks, at which descent can be easier. On flat faces, mostly of metals, r²SCAN+rVV10's barriers have a median error of 26% against 87 measurements, which misses our mark of 20%.", "Against 26 measured adsorption energies of metal atoms, nearly all on metals, r²SCAN+rVV10's median error is 26% (0.53 eV; always guessing the measured median gives 15%), and it binds too strongly in 21. That misses our mark of 10%.", "A harder search from other starts, begun on another potential, was made for 7 random cases of this sort (1 slower one had not ended, and may do worse). It changed none of 27 barriers by over 0.03 eV, and 1 more had a value in only one of the searches. Rearranged structures are only met by chance, and it met one over 0.1 eV below the usual search's lowest in none of those cases.", "In 4 random cases at steps, one more layer with a finer k-mesh and more vacuum changed barriers by a mean of 0.02 eV (4% of their mean size) and at most 0.05 eV, and adsorption energies by a mean of 0.01 eV (1% or less of their mean size) and at most 0.01 eV. It changed one case's Ehrlich–Schwoebel barriers by more, from +0.09 to -0.06 eV by a hop, and from -0.07 to -0.16 by exchange. Wider terraces weren't tried. "], "meanings": "An adsorption energy is from the clean slab and the free atom, and is negative where the atom binds. The terrace's hop runs along the step, between the first and second rows behind the edge's own. A barrier for descending counts from the lowest site at the brink, or from the terrace's if the brink has none. An Ehrlich–Schwoebel barrier is the descent's saddle less that of the terrace's hop. In an exchange the adatom takes the place of an atom of the edge, and pushes it out to the step's foot. Exchange on the terrace and along the foot isn't covered, though on some (100) faces it is the terrace's easier move.", "doubts": ["Some of these results are doubtful; see the notes after them."], "energies_eV": {"barrier for hopping on the terrace": {"PBEsol": 0.587, "r²SCAN+rVV10": 0.589, "RPBE": 0.548}, "barrier for descending by a hop": {"PBEsol": 1.107, "r²SCAN+rVV10": 1.031, "RPBE": 0.986}, "Ehrlich–Schwoebel barrier, by a hop": {"r²SCAN+rVV10": 0.773, "RPBE": 0.696}, "barrier for descending by exchange": {"PBEsol": 0.405, "r²SCAN+rVV10": 0.353, "RPBE": 0.38}, "Ehrlich–Schwoebel barrier, by exchange": {"r²SCAN+rVV10": 0.095, "RPBE": 0.091}, "adsorption energy at the step's foot": {"PBEsol": -7.073}}, "not_found": ["PBEsol has no barrier for hopping along the step's foot, as it didn't converge on a saddle at the top of the path."], "agreement_between_methods": ["Of descent by a hop and descent by exchange, descent by exchange is lower in PBEsol, r²SCAN+rVV10 and RPBE.", "They agree on the sign of each energy that more than one of them gives."], "rates_per_second": {"about": "At 25, 100, 250 and 400 °C, for crossing one copy of that saddle from the site that its barrier counts from, by transition-state theory with no tunnelling or recrossing. Every method takes PBEsol's prefactors, which treat the adatom alone, on a held slab, as a quantum harmonic oscillator. The prefactors haven't been checked against measurements, and an error of 0.1 eV in a barrier changes a rate 49-fold at 25 °C and 5.6-fold at 400 °C.", "hopping on the terrace": {"prefactor": "3.0e12, 3.0e12, 3.0e12, 3.0e12 (from vibrations of 3.5, 3.5 and 7.5 THz at the site, and 4.3 and 7.2 THz across the saddle)", "PBEsol": "3.6e2, 3.5e4, 6.6e6, 1.2e8", "r²SCAN+rVV10": "3.3e2, 3.3e4, 6.3e6, 1.2e8", "RPBE": "1.6e3, 1.2e5, 1.6e7, 2.4e8", "fastest_over_slowest": "4.9, 3.6, 2.5, 2"}, "descending by a hop": {"prefactor": "2.5e12, 2.5e12, 2.5e12, 2.5e12 (from vibrations of 3.5, 3.6 and 7.3 THz at the site, and 5.1 and 7.2 THz across the saddle)", "PBEsol": "4.9e-7, 2.8e-3, 5.5e1, 1.3e4", "r²SCAN+rVV10": "9.5e-6, 3.0e-2, 3.0e2, 4.8e4", "RPBE": "5.5e-5, 1.2e-1, 8.0e2, 1.1e5", "fastest_over_slowest": "1.1e2, 43, 15, 8.1"}, "descending by exchange": {"prefactor": "3.0e12, 3.0e12, 3.0e12, 3.0e12 (assumed to be that for hopping on the terrace, so these rates may be tenfold off or more)", "PBEsol": "4.3e5, 1.0e7, 3.7e8, 2.8e9", "r²SCAN+rVV10": "3.2e6, 5.1e7, 1.2e9, 6.8e9", "RPBE": "1.1e6, 2.2e7, 6.5e8, 4.3e9", "fastest_over_slowest": "7.6, 5, 3.2, 2.5"}}, "sites_and_saddles_in_PBEsol": {"terrace site": {"nearest_neighbours_A": "2 Ru at 2.33, 1 Ru at 2.34", "distance_beyond_the_edge's_row_A": -2.97, "height_over_the_edge's_row_A": 1.75, "most_displaced_atom_of_the_slab": "Ru, by 0.14 Å", "adatom's_Bader_charge_e": 0.46, "adatom's_Hirshfeld_moment_muB": 0.0, "change_in_the_work_function_eV": -0.4, "atoms_around_the_adatom_A": "Mo 0.00 0.00 0.00; Ru 1.44 1.17 -1.42; Ru -1.44 1.17 -1.42; Ru 0.00 -1.26 -1.96; Ru 0.00 3.34 -1.05; Ru 2.71 -1.17 -2.00; Ru -2.71 -1.17 -2.00; Ru 0.00 0.82 -3.71"}, "saddle on the terrace": {"energy_over_the_terrace_site_eV": 0.587, "nearest_neighbours_A": "2 Ru at 2.26, 1 Ru at 2.58", "distance_beyond_the_edge's_row_A": -3.52, "height_over_the_edge's_row_A": 1.75, "most_displaced_atom_of_the_slab": "Ru, by 0.18 Å", "adatom's_Bader_charge_e": 0.46, "adatom's_Hirshfeld_moment_muB": 0.0, "change_in_the_work_function_eV": -0.38, "adatom's_rough_share_of_the_motion_along_the_path": 0.93, "atoms_around_the_adatom_A": "Mo 0.00 0.00 0.00; Ru -1.03 -0.77 -1.86; Ru 0.47 1.80 -1.30; Ru 1.74 -0.66 -1.79; Ru -2.31 1.67 -1.35; Ru 0.38 -2.91 -2.39; Ru 3.12 1.68 -1.38; Ru -0.94 1.35 -3.57; Ru -0.95 3.90 -0.93; Ru 0.38 -0.91 -4.06; Ru 1.73 1.36 -3.57; Ru -3.69 -0.63 -1.90"}, "site at the brink": {"energy_over_the_terrace_site_eV": 0.281, "nearest_neighbours_A": "2 Ru at 2.31, 1 Ru at 2.34", "distance_beyond_the_edge's_row_A": -0.61, "height_over_the_edge's_row_A": 1.66, "most_displaced_atom_of_the_slab": "Ru, by 0.20 Å", "adatom's_Bader_charge_e": 0.43, "adatom's_Hirshfeld_moment_muB": 0.0, "change_in_the_work_function_eV": -0.34, "atoms_around_the_adatom_A": "Mo 0.00 0.00 0.00; Ru 1.45 1.12 -1.42; Ru -1.45 1.12 -1.42; Ru 0.00 -1.34 -1.92; Ru 2.70 -1.19 -1.93; Ru -2.70 -1.19 -1.93; Ru 0.00 0.78 -3.58"}, "saddle of the descent by a hop": {"energy_over_the_terrace_site_eV": 1.389, "nearest_neighbours_A": "2 Ru at 2.18", "distance_beyond_the_edge's_row_A": 0.84, "height_over_the_edge's_row_A": 1.44, "most_displaced_atom_of_the_slab": "Ru, by 0.17 Å", "adatom's_Bader_charge_e": 0.47, "adatom's_Hirshfeld_moment_muB": 0.0, "change_in_the_work_function_eV": -0.41, "adatom's_rough_share_of_the_motion_along_the_path": 0.93, "atoms_around_the_adatom_A": "Mo 0.00 0.00 0.00; Ru -1.50 -0.44 -1.53; Ru 1.50 -0.45 -1.53; Ru 0.00 -2.61 -2.01; Ru 0.00 -0.66 -3.67; Ru -1.35 1.63 -3.16; Ru 1.35 1.63 -3.16"}, "saddle of the descent by exchange": {"energy_over_the_terrace_site_eV": 0.686, "nearest_neighbours_A": "1 Ru at 2.23, 1 Ru at 2.35, 1 Ru at 2.58, 1 Ru at 2.62", "distance_beyond_the_edge's_row_A": -0.53, "height_over_the_edge's_row_A": 1.12, "most_displaced_atom_of_the_slab": "Ru, by 1.34 Å, with its neighbours 1 Mo at 2.23, 1 Ru at 2.40, 1 Ru at 2.44 Å", "adatom's_Bader_charge_e": 0.51, "adatom's_Hirshfeld_moment_muB": 0.0, "change_in_the_work_function_eV": -0.27, "adatom's_rough_share_of_the_motion_along_the_path": 0.48, "atoms_around_the_adatom_A": "Mo 0.00 0.00 0.00; Ru 1.03 1.87 -0.65; Ru -1.01 -1.53 -1.47; Ru -2.26 0.85 -0.92; Ru 1.69 -1.43 -1.39; Ru -0.96 0.57 -3.08; Ru 3.17 0.73 -0.90; Ru 1.68 0.60 -2.98; Ru 0.31 2.94 -2.68; Ru 0.35 -1.70 -3.61"}, "site at the step's foot": {"nearest_neighbours_A": "2 Ru at 2.41, 1 Ru at 2.58, 2 Ru at 2.60", "distance_beyond_the_edge's_row_A": 2.29, "height_over_the_edge's_row_A": -0.1, "most_displaced_atom_of_the_slab": "Ru, by 0.09 Å", "adatom's_Bader_charge_e": 0.54, "adatom's_Hirshfeld_moment_muB": 0.0, "change_in_the_work_function_eV": -0.14, "atoms_around_the_adatom_A": "Mo 0.00 0.00 0.00; Ru -1.40 -0.17 -1.96; Ru 1.40 -0.17 -1.96; Ru 0.00 2.13 -1.47; Ru -1.32 -2.21 -0.38; Ru 1.32 -2.21 -0.38; Ru 0.00 -2.46 -2.51; Ru 2.70 2.09 -1.54; Ru -2.70 2.10 -1.54; Ru 0.00 1.06 -3.90"}}, "clean_surface": {"work_function_eV": {"PBEsol": 4.84, "r²SCAN+rVV10": 4.81, "RPBE": 4.54}, "largest_Hirshfeld_moment_of_an_atom_muB": {"PBEsol": 0.0, "r²SCAN+rVV10": 1.0, "RPBE": 0.0}}, "free_atom": {"moment_muB": {"PBEsol": 6.0, "r²SCAN+rVV10": 6.0, "RPBE": 6.0}}, "notes_on_the_results": {"doubts": ["The clean slab is magnetic in r²SCAN+rVV10 (up to 1.00 μB on an atom), but not in PBEsol and RPBE. That magnetism may be an error of the functional, which its values then carry."]}, "run_times": ["r²SCAN+rVV10 relaxation of a bulk metal in the DFT code (2 atoms): 12 s on 8 vCPUs (AMD EPYC).", "r²SCAN+rVV10 relaxation of a clean slab (108 atoms): 6,406 s on 16 vCPUs (AMD EPYC).", "PBEsol relaxation of a bulk metal in the DFT code (2 atoms): 8 s on 8 vCPUs (AMD EPYC).", "PBEsol relaxation of a clean slab, 2 runs (108 atoms): 129 to 625 s each on 16 vCPUs (AMD EPYC).", "search for sites and paths on the learned potential PET-MAD-S v1.6.0 (109 atoms): 693 s on 8 vCPUs (AMD EPYC).", "PBEsol single points that steer the search in the DFT code, 7 runs (109 atoms): 233 to 874 s each on 16 vCPUs (AMD EPYC, Intel Xeon).", "search for sites and paths on the learned potential PET-OMAD-S v1.0.0, corrected to the DFT points so far, 4 runs (109 atoms): 145 to 515 s each on 8 vCPUs (AMD EPYC).", "PBEsol points that settle a minimum, and its search for lower states, in the DFT code, 3 runs (109 atoms): 713 to 1,395 s each on 16 vCPUs (AMD EPYC, Intel Xeon).", "PBEsol points that settle a saddle, and its search for lower states, in the DFT code, 4 runs (109 atoms): 809 to 2,641 s each on 16 vCPUs (AMD EPYC, Intel Xeon).", "convergence of a site or saddle in the DFT code, with no result as it ran out of memory: 1,773 s on 16 vCPUs (Intel Xeon).", "PBEsol points that settle a saddle, and its search for lower states, in the DFT code (109 atoms): 813 s on 32 vCPUs (AMD EPYC).", "PBEsol single point of a clean slab, with the search for lower states, in the DFT code (108 atoms): 435 s on 16 vCPUs (AMD EPYC).", "PBEsol states of a free atom in the DFT code (1 atoms): 10 s on 8 vCPUs (AMD EPYC).", "PBEsol single points for the adatom's vibrations in the DFT code, 4 runs (109 atoms): 320 to 598 s each on 16 vCPUs (AMD EPYC, Intel Xeon).", "r²SCAN+rVV10 single point of a clean slab, with the search for lower states, in the DFT code (108 atoms): 4,851 s on 16 vCPUs (AMD EPYC).", "r²SCAN+rVV10 states of a free atom in the DFT code (1 atoms): 25 s on 8 vCPUs (AMD EPYC).", "r²SCAN+rVV10 points that settle a minimum, and its search for lower states, in the DFT code, 2 runs (109 atoms): 3,943 to 5,860 s each on 32 vCPUs (AMD EPYC, Intel Xeon).", "r²SCAN+rVV10 points that settle a saddle, and its search for lower states, in the DFT code, 3 runs (109 atoms): 5,067 to 10,166 s each on 32 vCPUs (AMD EPYC, Intel Xeon).", "RPBE relaxation of a bulk metal in the DFT code (2 atoms): 8 s on 8 vCPUs (AMD EPYC).", "RPBE relaxation of a clean slab, 2 runs (108 atoms): 229 to 538 s each on 16 vCPUs (AMD EPYC).", "RPBE single point of a clean slab, with the search for lower states, in the DFT code (108 atoms): 675 s on 16 vCPUs (AMD EPYC).", "RPBE states of a free atom in the DFT code (1 atoms): 9 s on 8 vCPUs (AMD EPYC).", "RPBE points that settle a minimum, and its search for lower states, in the DFT code, 2 runs (109 atoms): 1,093 to 1,368 s each on 16 vCPUs (AMD EPYC, Intel Xeon).", "RPBE points that settle a saddle, and its search for lower states, in the DFT code, 3 runs (109 atoms): 1,244 to 9,787 s each on 16 vCPUs (Intel Xeon)."]}